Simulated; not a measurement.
{"formula": "YbCuBi", "space_group": "P6_3/mmc", "property": "Bader charges", "method": {"name": "r²SCAN, with Bader's analysis of the density", "program": "our DFT code", "known_error": "In our tests on over 100 crystals, our DFT code's and VASP's mean charges of an element differed by 0.01 e in the median, and by about 0.3 e at most, in perchlorates, where our DFT code's match a calculation with all the electrons."}, "notes": ["A Bader charge is not an oxidation state: in a salt it's usually smaller, and in an alloy it also counts how the atoms share the space.", "Our own script averages the atoms' charges, and gives any maximum of the density on a bond between two like atoms of a non-metal or metalloid to those atoms.", "Electrons between the atoms, as in an electride, count as an atom's unless the density has a maximum there.", "The values leave out spin–orbit coupling.", "The remaining notes are on the crystal's structure and ground state.", "A real form can lie above another if it is made at high pressure or temperature. DFT can also misrank two forms, as r²SCAN puts rutile above anatase, and hcp Co above bcc.", "r²SCAN binds trivalent Yb too weakly, by about 0.6 eV for each Yb atom beyond its usual error, and divalent YbCl₂ by 0.4, in our tests against measurement. It also puts Yb's filled 4f levels too high, which narrows the gap of a compound of divalent Yb or closes it."], "caution": "The crystal's structure or ground state is in some doubt; see the notes after the results.", "values": {"mean_charges_e": {"Yb": 1.38, "Cu": -0.3, "Bi": -1.08}, "mean_basin_volumes_Å3": {"Yb": 17.9, "Cu": 18.7, "Bi": 34.7}}, "structure": {"cell": {"a": 4.562, "c": 7.921}, "sites": [["Yb", "2a", 0, 0, 0], ["Cu", "2c", "1/3", "2/3", 0.25], ["Bi", "2d", "1/3", "2/3", 0.75]], "relaxed_in": "r²SCAN", "starting_structure": "a calculated one from the Materials Project"}, "ground_state": {"method": "r²SCAN", "program": "our DFT code", "energy_above_hull_meV_per_atom": 76, "magnetic_order": "none"}, "notes_on_the_results": {"notes": ["The remaining notes are on the crystal's structure and ground state.", "Another structure of this formula, one from the Materials Project in space group P6_3mc, lies 18 meV per atom below the crystal.", "Spin–orbit coupling takes the ground state's density of states at the Fermi level from 0.24 to 1.85 per eV per atom. So large a change may come from a sharp peak, and is then unreliable."]}, "run_times": {"this_property": ["Our DFT code, r²SCAN single point with Bader charges (6 atoms, 847 k-points): 21 s on 4 vCPUs (AMD EPYC)."]}}